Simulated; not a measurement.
{"formula": "AgPuCl6", "space_group": "R-3", "property": "electric field gradients and quadrupole couplings", "method": {"name": "r²SCAN+U (U = 1 eV on Pu)", "program": "dft", "known_error": "In our tests on 74 crystals, none a known magnet or with a U, 83 quadrupole couplings lay typically 10% from the measured ones, but small ones can be far off, and in four salts with nearly degenerate d orbitals Fe's Mössbauer splittings were mostly 1.6 to 3 times too large."}, "notes": ["The gradients are for atoms at rest. Vzz is the tensor's principal value of largest size. A coupling is the size of eQVzz/h, for the isotope's tabulated quadrupole moment Q (Stone, IAEA, INDC(NDS)-0833, 2021).", "Spin–orbit coupling is left out, which can move the gradients at and beside Pu. In our tests it moved some heavy elements' by next to nothing, and Bi's in Bi₂Se₃ by over half.", "The gradients are those of the magnetic state, whose order, uneven filling of the orbitals or slight distortion can give a site a gradient or an asymmetry that the structure's symmetry forbids. Where it makes a site's atoms differ, the largest is given. An NQR line leaves out the hyperfine field of that order, which would split it.", "The remaining notes are on the crystal's structure and ground state.", "r²SCAN+U can choose the wrong magnetic order, or give one to a crystal that really has none."], "caution": "The crystal's structure or ground state is in some doubt; see the notes after the results.", "structure": {"cell": {"a": 6.508, "c": 17.973}, "sites": [["Ag", "3a", 0, 0, 0], ["Pu", "3b", 0, 0, 0.5], ["Cl", "18f", 0.0051, 0.3213, 0.5819]], "relaxed_in": "r²SCAN+U (U = 1 eV on Pu)", "starting_structure": "a calculated one from the Open Quantum Materials Database"}, "values": {"sites": {"Ag": {"Vzz_1e21_V_per_m2": -0.97, "asymmetry": 0.0}, "Pu": {"Vzz_1e21_V_per_m2": null}, "Cl": {"Vzz_1e21_V_per_m2": 11.6, "asymmetry": 0.29, "Vzz_axis": "at 17° to its shortest bond (to Pu)", "isotope": "35Cl", "quadrupole_coupling_size_MHz": 22.8, "highest_NQR_line_MHz": 11.6}}}, "ground_state": {"method": "r²SCAN+U", "program": "dft", "energy_above_hull_meV_per_atom": 65, "magnetic_order": "antiferromagnetic"}, "notes_on_the_results": {"notes": ["In 10²¹ V/m², Vzz comes out as −2.64 (asymmetry 0.00) at Pu. That isn't given as a value, since the f shell may be partly filled, and this calculation can't be relied on for which of its orbitals are filled.", "By Löwdin's projections, Cl's p orbital along the axis of Vzz holds 1.65 electrons, and the two across it 1.83 each on average. These counts move charge from anions to cations, so they compare only between sites with like neighbours, and to about 0.03 electron. In our tests an imbalance of under 0.2 electron followed the gradient poorly.", "The remaining notes are on the crystal's structure and ground state.", "The ground state's moments on plutonium are the spins alone, without the orbital moments that spin–orbit coupling brings. The real moments on plutonium, and their order, may be quite different, or they may vanish.", "The electrons with a U may settle in several states, and this is the lowest that a search found in this cell."]}, "run_times": {"this_property": ["r²SCAN+U single point with electric field gradients (16 atoms, 108 k-points, spin-polarised): 28 s on 16 vCPUs (AMD EPYC).", "r²SCAN+U single point (16 atoms, 108 k-points, spin-polarised): 46 s on 16 vCPUs (Intel Xeon).", "Together these used 20 vCPU-minutes."]}}